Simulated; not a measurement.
{"material": "amorphous SiO₂/largely crystalline HfO₂ with an oxide layer of 50% Po and 50% Ta", "family": "dipole layers between amorphous silica and largely crystalline hafnia", "design": {"dopant": "Po", "codopant": "Ta", "share": 50}, "added_cations_1e14_per_cm2": {"Po": 3.63, "Ta": 3.63}, "method": "Learned potentials made this structure. NEP89 quenched the two films, and PET-MAD relaxed them, and then, with every mass set to 25 u, melted the middle of the stack at 5000 K, held it at 3200 K for 4.5 ps, cooled it to 1400 K in 9 ps and then to 100 K, and relaxed it. r²SCAN at 500 eV (PAW, Γ point, dipole correction) then relaxed it for up to 12 steps, towards 0.12 eV/Å. Atoms tagged 0 stayed where the potentials put them, and those tagged 2 moved as one body. The undoped stacks' and crystalline oxides' values were calculated beforehand in the DFT code, with the same PAW files. A threshold shift is the vacuum step of a blank, which is the same stack with a layer of HfO₂, less this stack's.", "check_against_measurements": "This method missed its check: for six elements, differences between mean shifts were 0.32 V off, where 0.25 was allowed and predicting no change gives 0.44. That supports a large change's direction, and not its size. The other quantities are unchecked. No measured shift was compared for Po.", "limits": "There is no silicon channel, gate metal or fixed charge, and the layer was put at the interface by hand. The potentials have no explicit long-range electrostatics. PET-MAD's energies favour large dipoles more than r²SCAN's do, so it probably exaggerates differences between layers. The slab's free faces can set its gap. The melt's height is fixed by an assumed volume for each oxide, which the added thickness mostly repeats.", "note": "This is one small glass. Its step scatters from glass to glass by 0.6 to 1.2 V, depending on the layer, so only the mean of many is a prediction. A state's shares are as the DFT code divides it among the atoms, and another division would give other shares.", "zero_of_the_shifts": "The blank only adds HfO₂ to HfO₂, which should shift nothing, yet its vacuum step lies 0.26 ± 0.05 V from that of the stack with no layer, for an unknown cause. So the zero of these shifts is unsure by about that much, and those from the blank were mostly more negative than the measured ones.", "threshold_shift_of_all_cells_V": {"mean": -0.796, "standard_error": 0.076, "cells": 125, "mean_from_the_stack_with_no_layer": -0.512}, "r2SCAN": {"vacuum_step_hafnia_less_silica_eV": -0.668, "slab_gap_eV": 3.04, "highest_filled_state_shares": {"Si": 0.0, "O": 0.95, "Hf": 0.05, "Po": 0.0, "Ta": 0.0}, "lowest_empty_state_shares": {"Si": 0.0, "O": 0.48, "Hf": 0.14, "Po": 0.38, "Ta": 0.0}, "threshold_shift_V": -1.474, "largest_force_left_eV_per_angstrom": 0.047, "dopants": {"Po": {"effective_coordination_number": 3.67, "oxygen_bond_angstrom": 2.097, "share_of_its_oxygens_on_Si": 0.25, "share_of_its_oxygens_on_Hf": 0.62}, "Ta": {"effective_coordination_number": 4.82, "oxygen_bond_angstrom": 1.929, "share_of_its_oxygens_on_Si": 0.39, "share_of_its_oxygens_on_Hf": 0.39}}, "Si_O_Si_bridges": 40, "oxygens_on_one_Si": 16, "O_O_bonds": 0}, "structure_from_the_learned_potentials": {"cell_angstrom": [10.5, 10.5, 30.0], "elements": "Si Si O O O Si O Si Si O O Si O O Si O O O O O O Si O O Si Si Si Si O O O Si O O O O Si O Si O O O O O Si O O O Si O O Si O Si O O Si O O O Si O Si O O O O O Si O Si O Hf O Hf O O O O O O O O O Hf Hf Hf Hf O O O O O O O Hf Hf Hf O O O O O Hf Hf O O O O Hf O Hf O O O Hf O Hf Hf O Hf O O Hf O O O O Hf Hf Hf O Hf O O O O O Hf O Hf O O O O O O O Po Ta Po O O O O O O O O Ta O Ta O Ta Po O O O Po O", "tags": "11010011101110000100101101000010011000100000001101111100010111110011101111111111112121212122211211222122222122221212212212121221212111212111122211111111111111111111111111", "positions_angstrom": [[8.618, 5.081, 10.131], [5.598, 7.443, 9.548], [6.332, 1.3, 5.25], [5.415, 4.535, 12.789], [5.314, 8.679, 8.457], [4.929, 1.329, 6.104], [4.55, 0.222, 9.958], [6.328, 3.804, 11.647], [0.998, 9.633, 10.758], [9.841, 3.925, 6.977], [5.457, 2.959, 10.539], [9.625, 8.646, 12.745], [8.558, 1.4, 17.172], [1.359, 10.039, 5.497], [8.41, 9.022, 7.444], [3.289, 8.158, 5.677], [5.456, 6.79, 6.473], [7.323, 4.998, 11.121], [3.045, 9.826, 7.69], [9.927, 9.384, 7.015], [4.381, 6.456, 10.016], [8.284, 3.799, 7.439], [3.109, 2.291, 9.589], [2.213, 8.631, 11.188], [10.483, 0.13, 6.142], [0.483, 4.398, 18.117], [7.74, 1.018, 6.024], [6.879, 6.454, 7.168], [4.402, 2.863, 6.184], [0.426, 1.409, 7.012], [8.776, 8.063, 11.51], [3.821, 6.833, 6.456], [3.861, 0.31, 5.413], [3.905, 1.557, 12.066], [6.738, 7.757, 18.459], [8.003, 7.577, 6.839], [0.567, 2.962, 7.403], [3.082, 6.84, 7.934], [1.57, 2.231, 10.082], [7.867, 2.301, 7.011], [8.279, 9.181, 9.036], [9.19, 0.723, 5.271], [6.716, 6.516, 8.787], [3.444, 5.372, 5.83], [4.472, 10.071, 8.463], [1.948, 3.514, 6.829], [2.732, 1.678, 17.078], [6.096, 8.02, 10.963], [2.856, 9.693, 6.059], [3.15, 6.452, 17.341], [7.284, 2.625, 12.239], [3.283, 5.731, 9.075], [9.055, 6.539, 9.48], [8.477, 2.62, 13.301], [8.104, 3.951, 9.03], [0.556, 2.949, 9.021], [3.469, 4.04, 6.779], [8.622, 3.961, 14.164], [7.447, 10.14, 6.806], [8.261, 1.514, 14.542], [4.337, 1.762, 10.522], [1.288, 0.638, 10.278], [1.115, 4.785, 11.093], [9.988, 4.77, 10.962], [3.98, 4.497, 8.284], [5.157, 0.792, 7.637], [1.885, 5.317, 9.738], [6.587, 7.846, 13.64], [5.502, 8.135, 12.465], [7.414, 4.981, 6.743], [9.155, 8.094, 9.936], [0.151, 8.7, 9.749], [2.127, 2.882, 15.713], [5.323, 5.839, 15.57], [7.498, 4.214, 18.572], [1.367, 4.407, 16.751], [3.344, 5.166, 20.318], [5.522, 8.509, 16.202], [0.854, 5.738, 18.939], [7.024, 3.904, 16.701], [5.411, 3.122, 20.951], [5.859, 0.369, 20.962], [2.392, 9.556, 24.741], [6.225, 8.055, 21.003], [2.39, 2.872, 23.216], [5.234, 6.943, 17.369], [5.89, 8.121, 23.222], [0.608, 1.874, 20.501], [4.141, 6.717, 22.736], [4.265, 7.847, 19.023], [9.392, 9.552, 24.746], [7.64, 9.239, 22.929], [2.39, 1.496, 24.688], [7.418, 10.196, 19.085], [4.154, 0.222, 19.036], [4.143, 0.206, 24.313], [2.509, 6.792, 19.474], [8.029, 7.453, 20.023], [2.391, 6.746, 24.691], [0.641, 9.239, 22.926], [0.644, 6.718, 22.735], [8.114, 5.544, 19.944], [0.64, 3.989, 22.923], [5.891, 2.872, 23.216], [7.642, 0.205, 24.314], [2.388, 4.304, 24.742], [7.639, 6.719, 22.735], [2.716, 6.676, 14.595], [4.14, 1.468, 22.732], [7.641, 5.456, 24.315], [0.643, 1.467, 22.73], [9.391, 2.872, 23.216], [2.71, 9.154, 16.324], [5.892, 4.3, 24.745], [1.686, 0.208, 19.873], [4.14, 5.456, 24.317], [7.642, 1.468, 22.731], [5.63, 9.312, 19.529], [0.642, 5.455, 24.314], [9.391, 6.742, 24.689], [2.354, 10.432, 17.866], [4.141, 3.99, 22.928], [2.022, 8.02, 20.966], [9.391, 8.121, 23.22], [2.484, 2.503, 21.1], [4.144, 9.242, 22.925], [9.391, 1.492, 24.684], [5.641, 5.206, 18.757], [2.392, 8.122, 23.219], [0.422, 9.048, 20.076], [0.642, 0.206, 24.312], [8.231, 9.202, 16.38], [8.637, 3.085, 16.007], [0.335, 10.415, 17.4], [5.89, 9.55, 24.75], [9.468, 8.215, 21.191], [9.392, 4.302, 24.743], [9.402, 4.317, 17.609], [4.2, 1.522, 20.636], [1.506, 3.225, 11.365], [7.838, 1.143, 20.597], [5.892, 1.49, 24.683], [7.642, 3.99, 22.926], [5.888, 6.741, 24.691], [0.056, 9.867, 12.093], [7.298, 2.483, 19.35], [0.709, 3.038, 18.952], [2.508, 9.265, 13.688], [1.692, 7.442, 16.373], [4.358, 5.452, 14.105], [5.225, 5.249, 20.839], [9.324, 2.57, 21.149], [4.237, 7.08, 12.715], [9.68, 0.328, 19.976], [4.707, 0.752, 14.901], [1.754, 5.766, 12.202], [9.428, 8.41, 18.754], [9.881, 1.983, 12.708], [0.147, 2.426, 15.499], [8.979, 10.189, 17.774], [3.395, 3.987, 14.625], [3.654, 0.356, 13.534], [1.564, 8.367, 18.466], [2.174, 7.586, 12.847], [10.475, 0.759, 14.253], [8.79, 9.377, 13.866], [2.045, 1.416, 14.124], [4.981, 9.633, 12.726], [6.763, 9.536, 14.926], [0.288, 7.648, 13.3]]}, "structure_after_r2SCAN": {"cell_angstrom": [10.5, 10.5, 30.0], "elements": "Si Si O O O Si O Si Si O O Si O O Si O O O O O O Si O O Si Si Si Si O O O Si O O O O Si O Si O O O O O Si O O O Si O O Si O Si O O Si O O O Si O Si O O O O O Si O Si O Hf O Hf O O O O O O O O O Hf Hf Hf Hf O O O O O O O Hf Hf Hf O O O O O Hf Hf O O O O Hf O Hf O O O Hf O Hf Hf O Hf O O Hf O O O O Hf Hf Hf O Hf O O O O O Hf O Hf O O O O O O O Po Ta Po O O O O O O O O Ta O Ta O Ta Po O O O Po O", "tags": "11010011101110000100101101000010011000100000001101111100010111110011101111111111112121212122211211222122222122221212212212121221212111212111122211111111111111111111111111", "positions_angstrom": [[8.582, 5.074, 10.16], [5.598, 7.442, 9.562], [6.332, 1.3, 5.25], [5.416, 4.573, 12.914], [5.314, 8.679, 8.457], [4.929, 1.329, 6.104], [4.535, 0.219, 9.967], [6.31, 3.804, 11.787], [0.972, 9.669, 10.876], [9.841, 3.925, 6.977], [5.436, 2.896, 10.729], [9.583, 8.723, 12.825], [8.631, 1.47, 17.437], [1.359, 10.039, 5.497], [8.41, 9.022, 7.444], [3.289, 8.158, 5.677], [5.456, 6.79, 6.473], [7.292, 4.957, 11.155], [3.045, 9.826, 7.69], [9.927, 9.384, 7.015], [4.377, 6.455, 10.018], [8.284, 3.799, 7.439], [3.105, 2.303, 9.664], [2.173, 8.68, 11.368], [10.483, 0.13, 6.142], [0.598, 4.44, 18.348], [7.74, 1.018, 6.024], [6.879, 6.454, 7.168], [4.402, 2.863, 6.184], [0.426, 1.409, 7.012], [8.734, 8.17, 11.573], [3.821, 6.833, 6.456], [3.861, 0.31, 5.413], [3.776, 1.465, 12.132], [6.837, 7.789, 18.689], [8.003, 7.577, 6.839], [0.567, 2.962, 7.403], [3.082, 6.84, 7.934], [1.552, 2.245, 10.113], [7.867, 2.301, 7.011], [8.279, 9.181, 9.036], [9.19, 0.723, 5.271], [6.716, 6.516, 8.787], [3.444, 5.372, 5.83], [4.472, 10.071, 8.463], [1.948, 3.514, 6.829], [2.819, 1.73, 17.244], [6.067, 7.989, 11.009], [2.856, 9.693, 6.059], [3.252, 6.508, 17.545], [7.285, 2.685, 12.459], [3.281, 5.731, 9.08], [9.014, 6.567, 9.577], [8.462, 2.68, 13.538], [8.104, 3.951, 9.03], [0.556, 2.949, 9.021], [3.469, 4.04, 6.779], [8.619, 4.012, 14.41], [7.447, 10.14, 6.806], [8.25, 1.567, 14.777], [4.295, 1.719, 10.617], [1.263, 0.656, 10.338], [1.088, 4.801, 11.12], [9.964, 4.767, 10.974], [3.98, 4.497, 8.284], [5.157, 0.792, 7.637], [1.895, 5.325, 9.783], [6.514, 7.889, 13.722], [5.451, 8.123, 12.514], [7.414, 4.981, 6.743], [9.129, 8.13, 10.0], [0.135, 8.728, 9.861], [2.159, 2.9, 15.877], [5.3, 5.846, 15.742], [7.623, 4.239, 18.882], [1.455, 4.395, 16.965], [3.451, 5.254, 20.585], [5.645, 8.47, 16.4], [0.969, 5.829, 19.088], [7.11, 4.002, 17.006], [5.514, 3.184, 21.238], [5.96, 0.401, 21.223], [2.493, 9.609, 25.025], [6.313, 8.087, 21.248], [2.491, 2.925, 23.499], [5.352, 6.918, 17.615], [5.991, 8.174, 23.505], [0.708, 1.94, 20.792], [4.242, 6.771, 23.019], [4.385, 7.848, 19.256], [9.493, 9.605, 25.03], [7.741, 9.293, 23.212], [2.491, 1.549, 24.972], [7.526, 10.212, 19.35], [4.23, 0.257, 19.301], [4.244, 0.26, 24.597], [2.61, 6.861, 19.728], [8.129, 7.524, 20.269], [2.492, 6.799, 24.975], [0.742, 9.292, 23.209], [0.744, 6.772, 23.018], [8.199, 5.615, 20.213], [0.741, 4.043, 23.207], [5.992, 2.926, 23.5], [7.743, 0.258, 24.598], [2.489, 4.358, 25.026], [7.74, 6.773, 23.019], [2.687, 6.68, 14.727], [4.24, 1.522, 23.016], [7.742, 5.509, 24.598], [0.744, 1.521, 23.014], [9.492, 2.925, 23.499], [2.893, 9.242, 16.573], [5.993, 4.354, 25.028], [1.749, 0.286, 20.077], [4.241, 5.509, 24.6], [7.743, 1.521, 23.015], [5.721, 9.357, 19.778], [0.742, 5.508, 24.597], [9.492, 6.796, 24.972], [2.443, 10.521, 18.108], [4.242, 4.043, 23.211], [2.105, 8.087, 21.202], [9.492, 8.175, 23.503], [2.599, 2.539, 21.376], [4.245, 9.295, 23.208], [9.492, 1.545, 24.968], [5.753, 5.236, 19.05], [2.493, 8.175, 23.502], [0.499, 9.112, 20.323], [0.743, 0.26, 24.595], [8.285, 9.348, 16.533], [8.678, 3.142, 16.26], [0.406, 10.438, 17.564], [5.991, 9.603, 25.034], [9.549, 8.298, 21.45], [9.492, 4.356, 25.026], [9.508, 4.324, 17.874], [4.315, 1.577, 20.925], [1.46, 3.239, 11.395], [7.947, 1.175, 20.888], [5.993, 1.543, 24.967], [7.742, 4.043, 23.209], [5.989, 6.794, 24.974], [0.026, 9.948, 12.201], [7.379, 2.501, 19.634], [0.841, 3.133, 19.258], [2.459, 9.236, 13.898], [1.839, 7.568, 16.636], [4.356, 5.489, 14.258], [5.318, 5.309, 21.113], [9.416, 2.618, 21.421], [4.191, 7.063, 12.796], [9.778, 0.393, 20.246], [4.799, 0.611, 14.948], [1.684, 5.786, 12.258], [9.54, 8.474, 18.984], [9.872, 2.055, 12.935], [0.169, 2.443, 15.699], [9.046, 10.23, 17.977], [3.39, 4.004, 14.736], [3.617, 0.289, 13.645], [1.683, 8.442, 18.686], [2.115, 7.561, 12.99], [10.448, 0.82, 14.436], [8.76, 9.437, 13.967], [2.044, 1.377, 14.318], [4.863, 9.601, 12.711], [6.753, 9.525, 15.074], [0.229, 7.694, 13.372]]}, "run_times": ["melt and quench of 2 cells with the learned potential PET-MAD, 64 runs (170 atoms): 2,126 to 9,686 s each on 4 vCPUs (AMD EPYC, Intel Xeon).", "r²SCAN relaxation, 126 runs (170 atoms): 477 to 2,727 s each on 16 vCPUs (AMD EPYC, Intel Xeon).", "HSE06 single point, 4 runs (170 atoms): 732 to 1,342 s each on 16 vCPUs (AMD EPYC, Intel Xeon)."]}